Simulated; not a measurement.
{"formula": "MgCd7O8", "space_group": "P3m1", "property": "point defect", "of": {"defect": "In on Cd's site", "site": ["Cd", "1b", "1/3", "2/3", 0.4919]}, "method": {"name": "r²SCAN supercell at one k-point, searched from several starting structures in PBEsol, corrected for its size, and set against HSE06's band edges", "program": "VASP 6.6.1, with our DFT code for the band edges and the permittivity, and pydefect 0.10.1 for the correction"}, "notes": ["Charges from +1 to −1 were calculated, in a supercell of 96 atoms whose images lie 11.2 Å apart. There, at one mean-value k-point, away from Γ, VASP relaxed twelve defect structures with PBEsol, and then, with r²SCAN, the best at each charge that the defect held. A relaxation stops, often at its first step in the second functional, once it is predicted to gain under 4 meV more in the first or 8 meV in the second, and that gain is counted. One that runs out of steps may have up to 50 meV left. The size correction (after Kumagai and Oba) uses a static permittivity of 9.7 to 11.0 by axis, from our DFT code's perturbation theory with r²SCAN. That functional gives this crystal a direct gap of only 0.51 eV, so the permittivity is a rough one, from a coarse k-mesh that avoids the points of high symmetry. Of three sites it is on the one that is lowest at a charge of +1, by 0.07 and 0.13 eV in PBEsol. Its other charges were started only there, and on another site its levels may differ.", "Only the nearest neighbours are listed, so longer bonds may be left out.", "The remaining notes are on the crystal's structure and ground state.", "The gap of an oxide of Zn, Cd, In or tetravalent Sn in r²SCAN is often half the real one."], "caution": "Some of these results are doubtful; see the notes after them.", "values": {"host_band_gap_eV": 1.46, "stable_charges": [1, 0], "transition_levels": [{"charges": "+1/0", "above_valence_band_eV": 1.44, "below_conduction_band_eV": 0.02, "kind": "shallow donor"}], "formation_energy_with_fermi_level_at_valence_band_top_eV": {"+1": -2.33, "0": -0.89}, "formation_energy_with_fermi_level_in_mid_gap_eV": -1.6, "growth_for_these_energies": {"favours_the_defect": "most", "chemical_potentials_from_elements_at_0_K_eV": {"In": -0.92, "Cd": 0.0}, "in_equilibrium_with": ["the phases into which the crystal would decompose, in its place", "elemental Cd", "solid CdO from the Materials Project", "solid CdIn₂O₄ from the Materials Project"]}}, "structure": {"cell": {"a": 7.184, "c": 5.597}, "sites": [["Mg", "1a", 0, 0, 0], ["Cd", "1b", "1/3", "2/3", 0.4919], ["Cd", "3d", 0.5026, 0.4974, 0.9916], ["Cd", "3d", 0.8376, 0.1624, 0.498], ["O", "1a", 0, 0, 0.3512], ["O", "1b", "1/3", "2/3", 0.8873], ["O", "3d", 0.5019, 0.4981, 0.3877], ["O", "3d", 0.8464, 0.1536, 0.8947]], "relaxed_in": "r²SCAN", "starting_structure": "a calculated one, made by putting other elements into a structure from the Materials Project or the Crystallography Open Database and relaxing it with the learned potential PET-OMat"}, "ground_state": {"method": "r²SCAN", "program": "our DFT code", "energy_above_hull_meV_per_atom": 89, "magnetic_order": "none"}, "notes_on_the_results": {"notes": ["Its formation energy is below zero at every Fermi level, so either the crystal takes up this defect in bulk, or a competing phase that would limit it isn't listed.", "Aligned by the mean electrostatic potential, HSE06's valence-band top lies 0.67 eV below r²SCAN's, and its conduction-band bottom 0.30 eV above r²SCAN's, whose gap is 0.49 eV with the supercell's settings. Unless it is said below, a deep level stays put while those edges move, so its depth changes by that edge's shift.", "The level (+1/0) is shallow: no deeper state of its electron was found by a search that began in PBEsol, and a hydrogen-like model with a calculated band mass of 0.15 free-electron masses binds it by roughly 0.02 eV.", "At a charge of +1, it has 4 O at 2.07 Å, where Cd had 4 O at 2.18 to 2.21 Å.", "These energies put the crystal 89 meV per atom above its competing phases of other formulas, so it is taken as level with them, which narrows the chemical potentials' range or fixes them.", "At a charge of −1 the extra electrons spread widely from each of the search's usual starting structures that settled in PBEsol, whose conduction band lies too low. So four distorted starting structures were relaxed again at a k-point where that band lies 0.93 eV higher. None gave a settled structure with those electrons localised in the gap. A DX centre isn't ruled out.", "O₂ is taken as no richer than at 1000 K and 1 bar, and all else is at 0 K. No growth is in equilibrium with so unstable a crystal. Its own atoms' chemical potentials are on average 0.09 eV higher than those that are used, and one element's may be many times that, which would shift the formation energies, but not the levels."], "on_the_method": {"known_error": "Twenty donors' levels were 0.15 eV from measured ones on average, but the seven deeper than 0.1 eV were 0.4 off and the worst 1.4; formation energies were 0.5 eV off for Schottky and Frenkel pairs, nearly all in halides, and a like calculation of neutral oxygen vacancies was 0.8 eV off."}}, "run_times": {"this_property": ["Our DFT code, r²SCAN single point (16 atoms, 48 k-points): 10 s on 4 vCPUs (Intel Xeon).", "Our DFT code, HSE06 single point (16 atoms, 80 k-points): 66 s on 16 vCPUs (AMD EPYC).", "Our DFT code, r²SCAN single point with band energies (16 atoms, 96 k-points, bands at 4 k-points): 20 s on 4 vCPUs (AMD EPYC).", "Our DFT code, r²SCAN DFPT permittivity and Born charges with their ground state (16 atoms, 36 k-points): 3.5 min on 16 vCPUs (AMD EPYC).", "Our DFT code, r²SCAN DFPT Γ-point phonons with their ground state (16 atoms, 36 k-points): 27 min on 16 vCPUs (AMD EPYC).", "pydefect, finite-size charge corrections, 11 runs: 2 to 3 s each on 4 vCPUs (AMD EPYC), summing to 32 s.", "Its runs, timed or not, include those on the perfect crystal, and any on an element, but not those behind its hull of competing phases."]}}